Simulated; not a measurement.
{"formula": "KLi2(OH)3", "space_group": "P2_1/m", "property": "refractive index and optical absorption", "method": {"name": "r²SCAN+rVV10 by independent particles, moved to HSE06's gap, without excitons, local fields, phonons or spin–orbit coupling", "program": "dft", "known_error": "In our tests on 54 crystals with direct gaps over 1.2 eV, it missed the refractive index measured below the gap by 3% on average, while Abbe numbers were about a quarter too high, and absorption near the edge was often only half the measured."}, "notes": ["The onsets share the error of HSE06's gap. In our tests on 19 crystals other than halides to which it gave over 6 eV, HSE06 missed the measured gap, mostly an edge of absorption, by 0.65 eV on average, and was usually too narrow.", "The remaining notes are on the crystal's structure and ground state.", "The gap in r²SCAN+rVV10 is typically 20 to 30% too narrow, by our tests."], "caution": "The crystal's structure or ground state is in some doubt; see the notes after the results.", "structure": {"cell": {"a": 5.663, "b": 5.034, "c": 5.946, "beta": 102.48}, "sites": [["K", "2e", 0.1579, 0.25, 0.2734], ["Li", "4f", 0.3487, 0.0043, 0.8156], ["O", "2e", 0.0881, 0.25, 0.7967], ["O", "2e", 0.6182, 0.25, 0.9207], ["O", "2e", 0.6763, 0.25, 0.4203], ["H", "2e", 0.6135, 0.25, 0.5586], ["H", "2e", 0.7806, 0.25, 0.8906], ["H", "2e", 0.9687, 0.25, 0.6518]], "relaxed_in": "r²SCAN+rVV10", "starting_structure": "a calculated one from the Materials Project"}, "values": {"refractive_index_at_long_wavelengths": 1.54, "electronic_permittivity": 2.37, "refractive_index_at_589_nm": 1.55, "refractive_index_at_589_nm_by_polarisation": {"along b": 1.53, "perpendicular to the ab plane": 1.56, "along a": 1.56}, "birefringence_at_long_wavelengths": 0.035, "birefringence_at_589_nm": 0.035, "abbe_number": 66, "onset_of_direct_absorption_at_1_per_μm_eV": 6.68, "onset_above_band_gap_eV": 0.05, "onset_of_direct_absorption_at_10_per_μm_eV": 7.38, "direct_absorption_at_589_nm_per_μm": 0, "efficiency_of_an_ideal_solar_cell_0.5_μm_thick_by_direct_absorption_percent": 0.0}, "ground_state": {"method": "r²SCAN+rVV10", "program": "dft", "energy_above_hull_meV_per_atom": 0, "magnetic_order": "none"}, "notes_on_the_results": {"notes": ["Every transition is moved up by 1.13 eV, which makes the least direct gap 6.62 eV, as in HSE06. That is also its band gap.", "The transition across r²SCAN+rVV10's least direct gap, at Γ, is allowed: its Kane energy 2|p|²/m is 1.62 eV, as a mean over polarisations.", "Some polarisation reaches 1 per μm at 6.63 eV, and at 6.97 eV all of them do, a spread of 0.34 eV. The first polarisation lies at 23° from a and the last at 12° from c, 89° apart.", "Up to 14 eV, the mean ε₂, smoothed, has a peak of 3.0 at 10.2 eV.", "The remaining notes are on the crystal's structure and ground state.", "Learned potentials relaxed some other structures of this formula and put them higher, and DFT didn't calculate them, so one may still be lower."]}, "run_times": {"this_property": ["HSE06 single point with band energies (18 atoms, 36 k-points, bands at 6 k-points): 11 s on 16 vCPUs (AMD EPYC).", "r²SCAN+rVV10 single point with independent-particle optics, 2 runs (18 atoms, 96 k-points): 12 s (1 k-point for the optics, 30 empty bands) and 2.6 min (43 empty bands) on 4 vCPUs (AMD EPYC).", "Together these used 14 vCPU-minutes."]}}